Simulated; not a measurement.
{"formula": "Ca2Rh5SnSi2", "space_group": "P4/mbm", "property": "orbital make-up of the electronic states", "method": {"name": "r²SCAN, with Löwdin's projections of the states", "program": "our DFT code", "known_error": "In our tests on 61 crystals, our DFT code and VASP agreed within 0.05 eV on a centre and 1 point on a share nine times in ten, but another choice of orbitals often changes a share by 10 to 60% of itself, and typically moves a centre by 0.1 eV, or by 0.3 for an early metal's d and 0.7 for a metal's p."}, "notes": ["Our DFT code projects the states on free atoms' orbitals, made orthogonal by Löwdin's method, and our own script averages over energy, so counts and shares are approximate.", "A shell's centre is the mean energy of the middle 80% of its filled states, over all its element's atoms, and its marks are the means around their 10% and 90% points. Its count includes its share of the bonds, so a formally empty shell has one too.", "Energies are from the Fermi level, and states are counted down to −12 eV, or −17 for Sn 5s, Sn 5p and Si 3p. A shell may have gaps between its marks, so its centre is a mean and needn't be a level. Weight in a distant band can pull a mark far out, and the centre too.", "Densities of states are of both spins, and are converged to about 5%, except beside narrow peaks and in dips. Those at the Fermi level are averaged over about 0.1 eV, so beside a steep edge they take in its tail.", "The rest of the states lies in shells that aren't named, such as most elements' outer s, or in no orbital, as between the atoms. Most metals' empty p shells aren't projected on, so their neighbours' counts and shares take in part of that weight.", "The empty d shell of Ca is projected on for the shares, and not for the counts.", "The d shell of Ca is wide enough to take in part of the neighbours' states, so its weight at the Fermi level can be too high.", "These states are calculated without spin–orbit coupling, which would split Sn 5p."], "structure": {"cell": {"a": 9.884, "c": 3.379}, "sites": [["Ca", "4g", 0.1745, 0.6745, 0], ["Rh", "2c", 0, 0.5, 0.5], ["Rh", "8j", 0.0699, 0.2163, 0.5], ["Sn", "2a", 0, 0, 0], ["Si", "4g", 0.3767, 0.8767, 0]], "relaxed_in": "r²SCAN", "starting_structure": "a calculated one from the Alexandria database"}, "values": {"filled_shells": {"Rh 4d": {"electrons_per_atom": 8.6, "centre_eV": -2.68, "lower_mark_eV": -4.8, "upper_mark_eV": -1.2}, "Sn 5s": {"electrons_per_atom": 1.4, "centre_eV": -8.1, "lower_mark_eV": -9.5, "upper_mark_eV": -4.4}, "Sn 5p": {"electrons_per_atom": 2.8, "centre_eV": -3.4, "lower_mark_eV": -5.9, "upper_mark_eV": -0.9}, "Si 3p": {"electrons_per_atom": 2.8, "centre_eV": -4.26, "lower_mark_eV": -5.9, "upper_mark_eV": -1.3}}, "states_at_the_fermi_level_per_eV_per_atom": 0.22, "mean_states_per_eV_per_atom_in_ranges_from_the_fermi_level": {"−1.5 to 0 eV": 0.59, "−0.3 to 0 eV": 0.26, "0 to 0.3 eV": 0.22, "0 to 1.5 eV": 0.39}, "shares_at_the_fermi_level_percent": {"Rh 4d": 60, "Sn 5p": 11, "Si 3p": 10, "Ca 3d": 6, "Sn 5s": 2, "the rest": 11}, "states_at_the_fermi_level_per_eV_per_atom_of_its_element": {"Ca 3d": 0.067, "Rh 4d": 0.26, "Sn 5s": 0.054, "Sn 5p": 0.23, "Si 3p": 0.1}}, "ground_state": {"method": "r²SCAN", "program": "our DFT code", "energy_above_hull_meV_per_atom": 0, "magnetic_order": "none"}, "notes_on_the_results": {"notes": ["Within 1.5 eV of the Fermi level the density of states, per eV and atom and averaged over about 0.1 eV, is highest (1.36) at −1.35 eV. Within 1.5 eV of the Fermi level it is lowest (0.20) at +0.05 eV."]}, "run_times": {"this_property": ["Our DFT code, r²SCAN single point with density of states, 2 runs (20 atoms, 176 k-points, 931-point k-mesh for the density of states): 38 to 44 s each on 16 vCPUs (AMD EPYC).", "Of these, the runs added for the analysis of the shells (methods run: r²SCAN) used 10 vCPU-minutes.", "Of these, the runs added for the analysis of the Fermi level (methods run: r²SCAN) used 12 vCPU-minutes.", "A calculation may also rest on runs that weren't added for it."]}}